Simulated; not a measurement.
{"formula": "K2TaF7", "space_group": "P2_1/c", "property": "effective masses", "method": {"name": "r²SCAN without spin–orbit coupling or phonons, as the bare bands' conductivity masses, averaged over each edge's carriers at 300 K", "program": "The DFT code and BoltzTraP2 26.3.1"}, "notes": ["A carrier's mass is the harmonic mean over directions.", "The distance to the next band is the least at one k-point, among the states within 0.1 eV of the edge.", "A density-of-states mass gives the effective density of states at 300 K, and can lie under the conductivity mass where a band isn't parabolic.", "Spin–orbit coupling on its heavy atoms can change the masses markedly.", "Values are capped at 50 mₑ. A heavier mass is only rough, and the interpolation's noise can make it far too light.", "Coordinates of k are in the reciprocal axes of the conventional cell.", "The remaining notes are on the crystal's structure and ground state.", "The gap of a halide in r²SCAN is typically 25 to 35% too narrow, by our tests."], "caution": "Some of these results are doubtful; see the notes after them.", "values": {"electron_mass_mₑ": "over 50", "electron_masses_by_direction_mₑ": {"at 18° from the normal to the bc plane": "over 50", "at 18° from c": "over 50", "along b": "over 50"}, "electron_density_of_states_mass_mₑ": 38, "effective_density_of_conduction_states_at_300_K_per_cm3": 6e+21, "conduction_bottom_at": "zone-boundary point k = (0.5, 0, 0)", "distance_to_the_next_conduction_band_eV": 0.0, "hole_mass_mₑ": "over 50", "hole_masses_by_direction_mₑ": {"at 14° from [10−1]": "over 50", "across that direction": "over 50"}, "hole_density_of_states_mass_mₑ": 28, "effective_density_of_valence_states_at_300_K_per_cm3": 3.7e+21, "valence_top_at": "zone-boundary point k = (0.5, 0, 0)", "distance_to_the_next_valence_band_eV": 0.0}, "structure": {"cell": {"a": 5.784, "b": 12.664, "c": 8.505, "beta": 89.95}, "sites": [["K", "4e", 0.2361, 0.2173, 0.0553], ["K", "4e", 0.2367, 0.56, 0.1798], ["Ta", "4e", 0.2742, 0.6289, 0.7199], ["F", "4e", 0.0435, 0.6075, 0.8884], ["F", "4e", 0.0443, 0.744, 0.6981], ["F", "4e", 0.1938, 0.6256, 0.4986], ["F", "4e", 0.2076, 0.0216, 0.2081], ["F", "4e", 0.4343, 0.0768, 0.8697], ["F", "4e", 0.4635, 0.7423, 0.2069], ["F", "4e", 0.4656, 0.6101, 0.9088]], "relaxed_in": "r²SCAN", "starting_structure": "a measured one from the Crystallography Open Database"}, "ground_state": {"method": "r²SCAN", "program": "dft", "energy_above_hull_meV_per_atom": 0, "magnetic_order": "none"}, "notes_on_the_results": {"notes": ["Electrons, whose edge lies at the zone-boundary point k = (0.5, 0, 0): 160 mₑ at 18° from the normal to the bc plane, 170 at 18° from c and 200 along b, with a harmonic mean of 180. Their density-of-states mass, with all bands and valleys, is 38.5 mₑ. At the edge's own wavevector, the next band lies 0.02 eV higher. Among the states within 0.1 eV of the edge, that vertical distance falls to zero.", "Holes, whose edge lies at the zone-boundary point k = (0.5, 0, 0): 84 mₑ at 14° from [10−1] and 230 across that direction, with a harmonic mean of 150. Their density-of-states mass, with all bands and valleys, is 27.8 mₑ. At the edge's own wavevector, the next band lies 0.02 eV lower. Among the states within 0.1 eV of the edge, that vertical distance falls to zero.", "The interpolation failed our checks on a uniform k-mesh of 96 points, so these masses are from one of 240, with any finer points near the band edges."], "on_the_method": {"known_error": "We have no test on bands as narrow as its electrons' and holes', whose masses depend strongly on the functional, and whose real carriers often hop as small polarons."}}, "run_times": {"this_property": ["r²SCAN single point with band energies, 8 runs (40 atoms, 16 k-points): from 16 s (bands at 24 k-points) to 2.2 min (bands at 320 k-points) on 16 vCPUs (AMD EPYC), summing to 10 min.", "r²SCAN single point with band energies (40 atoms, 16 k-points, bands at 1 k-point): 27 s on 4 vCPUs (AMD EPYC).", "BoltzTraP2, band interpolation and Boltzmann transport, 2 runs (40 atoms, 24 bands): 5 s (157 irreducible k-points) and 7 s (36 irreducible k-points) on 4 vCPUs (AMD EPYC).", "Together these used 2.7 vCPU-hours."]}}